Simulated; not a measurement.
{"formula": "GaTe", "space_group": "C2/m", "property": "relaxed structure and ground state", "method": {"name": "PBE", "program": "VASP 6.6.1", "in_general": "The crystal is relaxed with density functional theory in VASP, a plane-wave PAW code, using PBE, a GGA functional, with spin. DFT starts from a learned potential's guess (PET-MAD or PET-OMat) where that lies near the starting structure, and from the starting structure too where the guess goes far. A few collinear magnetic orders are tried wherever a moment survives, and the relaxation keeps the starting symmetry unless such an order lowers it. All this is at 0 K, for perfectly ordered crystals, without zero-point energy, spin–orbit coupling, a Hubbard U or long-range dispersion forces. VASP gives the energies, forces and stresses, and our own optimiser moves the atoms and the cell, with the stress corrected for the finite cutoff.", "caveats": ["Spin–orbit coupling, which is left out, may narrow this gap. In our tests on 257 tellurides, pooled over methods from PBE and r²SCAN to hybrids and G₀W₀, it took 0.2 eV off the gap in the median, and up to 0.6."]}, "structure": {"cell": {"a": 19.022, "b": 4.145, "c": 11.122, "beta": 109.34}, "sites": [["Ga", "4i", 0.0619, 0, 0.0843], ["Ga", "4i", 0.2653, 0, 0.6948], ["Ga", "4i", 0.3591, 0, 0.5866], ["Te", "4i", 0.0469, 0, 0.3199], ["Te", "4i", 0.3302, 0, 0.3331], ["Te", "4i", 0.3518, 0, 0.9415]], "relaxed_in": "PBE", "starting_structure": "a measured one from the Crystallography Open Database", "before_relaxation": {"space_group": "C2/m", "cell": {"a": 17.404, "b": 4.077, "c": 10.458, "beta": 104.44}, "sites": [["Ga", "4i", 0.0632, 0, 0.0827], ["Ga", "4i", 0.2589, 0, 0.6994], ["Ga", "4i", 0.3626, 0, 0.5809], ["Te", "4i", 0.0403, 0, 0.3274], ["Te", "4i", 0.3417, 0, 0.3223], ["Te", "4i", 0.3434, 0, 0.9487]]}}, "values": {"volume_Å3_per_atom": 34.47, "density_g_per_cm3": 4.75, "formation_energy_eV_per_atom": -0.369, "band_gap_eV": 1.23, "least_direct_gap_eV": 1.25, "magnetic_order": "none"}, "measured": ["Measured at an unlisted temperature: a = 17.404 Å, b = 4.077 Å, c = 10.458 Å and β = 104.44° (Julien-Pouzol et al., Acta Crystallographica B 35, 2848, 1979; COD 2107252). The relaxed volume is 15.1% larger. In the measured cell, the relaxed fractional coordinates put every atom within 0.26 Å of its measured place."], "notes_on_the_results": {"notes": ["Relaxed GaTe: space group C2/m, 12 atoms in the primitive cell, 34.47 Å³ per atom, 4.75 g/cm³", "Neighbours: Ga1 has 1 Ga at 2.48 Å and 3 Te (2 at 2.72 and 1 at 2.73 Å) [GaTe₃, with angles of 99 and 111°]. Ga2 has 1 Ga at 2.46 Å and 3 Te (1 at 2.69 and 2 at 2.71 Å) [GaTe₃, with angles of 100 and 106°]. Ga3 has 1 Ga at 2.46 Å and 3 Te (1 at 2.69 and 2 at 2.71 Å) [GaTe₃, with angles of 100 and 106°]. Te1 has 3 Ga (2 at 2.71 and 1 at 2.73 Å). Te2 has 3 Ga (1 at 2.69 and 2 at 2.71 Å). Te3 has 3 Ga (1 at 2.69 and 2 at 2.72 Å).", "The strongest bonds, judged by their lengths, form layers, and the shortest contact between those is Te–Te at 4.51 Å.", "DFT ends in this structure both from the starting structure and from a learned potential's guess.", "Formation energy: −0.369 eV per atom, from α-Ga (space group Cmce) and trigonal Te (space group P3_121).", "Magnetism: no moments survive from a start with parallel spins.", "Band gap (PBE): 1.23 eV, indirect, from a point near k = (0.84, 0.01, 0.02) to the zone-boundary point k = (1, 0, −0.5). At their nearest, the two edges' k-points lie 0.30 Å⁻¹ apart. The least direct gap is 1.25 eV, at the zone-boundary point k = (1, 0, −0.5). Spin–orbit coupling, which is left out, may narrow this gap. In our tests on 257 tellurides, pooled over methods from PBE and r²SCAN to hybrids and G₀W₀, it took 0.2 eV off the gap in the median, and up to 0.6. Here k is in the reciprocal axes of the conventional cell."]}, "run_times": {"this_calculation": ["VASP, PBE single point, 2 runs (12 atoms, 15 k-points, spin-polarised, light settings): 36 to 48 s each on 16 vCPUs (AMD EPYC).", "The learned potential PET-OMat, finite-difference Hessian to precondition DFT's relaxation, 5 runs (12 atoms): 9 to 12 s each on 4 vCPUs (AMD EPYC), summing to 52 s.", "VASP, PBE relaxation, 5 runs (12 atoms): from 82 s (10 k-points, 3 steps) to 2.7 min (60 k-points, 3 steps) on 16 vCPUs, summing to 10 min.", "VASP, PBE single point with band energies (12 atoms, 24 k-points, bands at 120 k-points): 2.5 min on 16 vCPUs (AMD EPYC).", "Together these used 3.8 vCPU-hours."]}}